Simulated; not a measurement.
{"formula": "Sr2Cr2OSe2F2", "space_group": "I4/mmm", "property": "phonon spectrum", "method": {"name": "harmonic phonons by finite displacements in r²SCAN", "program": "Our DFT code for the forces and phonopy 4.13 for the interpolation, with our own scripts for the force constants and sums", "known_error": "In our tests of r²SCAN, 11 of 136 crystals with a measured structure had an imaginary mode, and in 7 crystals whose lowest mode was at 20i to 73i cm⁻¹, VASP's lay within 9 cm⁻¹ of it."}, "notes": ["The force constants are from frozen waves at 4 distinct wavevectors, on a superlattice that is at least 8 Å across.", "The zone's boundary is listed only where a wave doubles the cell.", "A negative frequency is an imaginary one.", "Wavevectors q are in the reciprocal axes of the conventional cell.", "The remaining notes are on the crystal's structure and ground state.", "r²SCAN can choose the wrong magnetic order, or give one to a crystal that really has none.", "r²SCAN puts the magnetic metals Cr, Fe and Co too low in energy beside many of their compounds, so this crystal's energy above the hull may be too high."], "caution": "Some of these results are doubtful; see the notes after them.", "values": {"has_imaginary_modes": true, "most_imaginary_frequency_cm-1": -43, "most_imaginary_at": "q = (0, 0, 1)", "highest_frequency_cm-1": 551, "optical_frequencies_at_gamma_cm-1": [36, 36, 56, 64, 84, 84, 123, 123, 145, 147, 147, 151, 189, 196, 196, 211, 231, 231, 233, 300, 300, 311, 464, 464], "frequencies_at_zone_boundary_cm-1": {"q = (0, 0, 1)": [-43, -43, 48, 48, 53, 55, 69, 95, 95, 117, 117, 138, 149, 149, 154, 190, 196, 196, 231, 231, 233, 242, 300, 300, 315, 464, 464], "q = (1/2, 0, 1/2)": [-18, 48, 72, 75, 88, 100, 101, 111, 133, 144, 147, 154, 156, 172, 183, 184, 189, 197, 251, 251, 266, 267, 290, 291, 298, 461, 551], "q = (1/2, 1/2, 0)": [71, 97, 104, 118, 120, 122, 125, 143, 144, 144, 149, 154, 155, 163, 176, 178, 205, 205, 236, 239, 245, 245, 327, 328, 338, 538, 538]}, "dispersion_cm-1": {"(ζ, 0, 0)": {"ζ = 0": [0, 0, 0, 36, 36, 56, 64, 84, 84, 123, 123, 145, 147, 147, 151, 189, 196, 196, 211, 231, 231, 233, 300, 300, 311, 464, 464], "ζ = 1/2*": [-19, 48, 71, 76, 90, 100, 102, 111, 130, 143, 150, 154, 156, 172, 183, 184, 189, 196, 249, 253, 266, 267, 290, 291, 298, 461, 551], "ζ = 1": [-43, -43, 48, 48, 53, 55, 69, 95, 95, 117, 117, 138, 149, 149, 154, 190, 196, 196, 231, 231, 233, 242, 300, 300, 315, 464, 464]}, "(ζ, ζ, 0)": {"ζ = 0": [0, 0, 0, 36, 36, 56, 64, 84, 84, 123, 123, 145, 147, 147, 151, 189, 196, 196, 211, 231, 231, 233, 300, 300, 311, 464, 464], "ζ = 1/6*": [-47, 29, 64, 70, 81, 94, 102, 103, 112, 125, 141, 148, 153, 158, 165, 184, 202, 208, 224, 234, 242, 261, 281, 290, 309, 483, 484], "ζ = 1/4*": [-35, 46, 86, 89, 106, 108, 108, 118, 126, 130, 152, 155, 157, 160, 163, 192, 205, 218, 222, 245, 260, 271, 271, 287, 316, 502, 504], "ζ = 1/2": [71, 97, 104, 118, 120, 122, 125, 143, 144, 144, 149, 154, 155, 163, 176, 178, 205, 205, 236, 239, 245, 245, 327, 328, 338, 538, 538]}, "(0, 0, ζ)": {"ζ = 0": [0, 0, 0, 36, 36, 56, 64, 84, 84, 123, 123, 145, 147, 147, 151, 189, 196, 196, 211, 231, 231, 233, 300, 300, 311, 464, 464], "ζ = 1/2*": [-34, -34, 34, 45, 45, 55, 70, 89, 89, 120, 120, 143, 148, 148, 149, 189, 196, 196, 227, 231, 231, 233, 300, 300, 314, 464, 464], "ζ = 1": [-43, -43, 48, 48, 53, 55, 69, 95, 95, 117, 117, 138, 149, 149, 154, 190, 196, 196, 231, 231, 233, 242, 300, 300, 315, 464, 464]}}, "density_of_states": {"bin_width_cm-1": 40, "percent_of_modes": [2, 9, 15, 20, 13, 11, 10, 9, 1, 0, 0, 2, 2, 3], "percent_imaginary": 2.0}, "mean_frequency_cm-1": null, "zero_point_energy_meV_per_atom": null, "vibrational_entropy_J_per_K_mol_atoms": null, "isochoric_heat_capacity_J_per_K_mol_atoms": null}, "structure": {"cell": {"a": 4.075, "c": 18.973}, "sites": [["Sr", "4e", 0, 0, 0.1755], ["Cr", "4c", 0, 0.5, 0], ["O", "2a", 0, 0, 0], ["Se", "4e", 0, 0, 0.4026], ["F", "4d", 0, 0.5, 0.25]], "relaxed_in": "r²SCAN", "starting_structure": "a guess, made by putting other elements into a known structure and scaling its cell"}, "ground_state": {"method": "r²SCAN", "program": "our DFT code", "energy_above_hull_meV_per_atom": 56, "magnetic_order": "antiferromagnetic"}, "notes_on_the_results": {"notes": ["With so small a gap the electrons are smeared by 0.15 eV, as a metal's are, which can put some of them across it.", "The band gap in r²SCAN is too small for Born charges, so the LO–TO splitting is left out near Γ, and the top of each band of modes may be too low. So may the highest frequency, and any gap between the bands may be too wide or not be real.", "There are imaginary modes at 2 of the 4 wavevectors that were calculated. The lowest calculated mode is 43i cm⁻¹ at the zone-boundary point q = (0, 0, 1). It has 61% of its kinetic energy on Se and 32% on Sr, and moves the atoms mostly perpendicular to c. Se moves furthest. So the crystal would distort at 0 K, unless zero-point motion prevents it. Heat can make such a structure stable, which harmonic phonons can't show.", "The sums over the modes don't count as values, since they need every mode to be real. With every imaginary mode, which is 2.0% of all, taken as a real one of the same size, the sums over the zone give a mean frequency of 193 cm⁻¹, a zero-point energy of 35.8 meV per atom, and at 298 K an entropy of 32.7 and a heat capacity of 22.8 J/(K·mol of atoms). The lowest gap in the spectrum runs from 338 to 461 cm⁻¹.", "The forces are those of its calculated antiferromagnetic order at 0 K.", "The dispersion's lines are in the reciprocal axes of the conventional cell, and run from Γ up to the wave that doubles the primitive cell. A point with * is interpolated, which is least sure for the lowest branches, and can make a real mode imaginary. On a superlattice under 10 Å across, a low mode with * can be off by half or more, as one was in our test of HfVGe. A mode with * that lies below the lowest calculated one may be the interpolation's own error. Without the LO–TO splitting, its longitudinal modes may be too low at ζ = 0, and any interpolated point is less sure.", "The remaining notes are on the crystal's structure and ground state.", "Without a U, the gap in r²SCAN of a compound with moments on an open d shell can be several times too narrow."]}, "run_times": {"this_property": ["Our DFT code, r²SCAN single point, 30 runs (spin-polarised): from 18 s (9 atoms, 512 k-points) to 2.0 min (18 atoms, 256 k-points) on 16 vCPUs, summing to 32 min.", "phonopy, phonon spectrum and thermal properties from given force constants (9 atoms): 2 s on 4 vCPUs (AMD EPYC).", "phonopy, phonon density of states from given force constants (9 atoms): 2 s on 4 vCPUs (AMD EPYC).", "phonopy, phonon dispersion from given force constants (9 atoms): 2 s on 4 vCPUs (AMD EPYC).", "Together these used 8.5 vCPU-hours."]}}